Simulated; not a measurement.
{"material": "amorphous Ti₀.₉Hf₀.₁O₂ on GaN", "family": "amorphous insulators on GaN and silicon carbide", "design": {"channel": "GaN", "host": "Ti", "guest": "Hf", "share": 0.1, "nitrogen": 0}, "what": "one cell of amorphous Ti₀.₉Hf₀.₁O₂", "formula": "Hf3Ti31O68", "method": "Quenched from the melt with the learned potential PET-MAD, which also gave the vibrations, and relaxed with its cell in r²SCAN (our DFT code). The gap with vibrations is from one snapshot, so its difference from the gap at rest is noisy. A gap is at Γ. It passes over one filled level for every 20 anions, and up to as many empty ones that are spread over fewer than ten atoms. The number of empty levels that are passed over is 2 in r²SCAN, 2 in HSE06, and in dielectric-dependent PBE0 2 at rest and 1 in the snapshot. So those four gaps may not all end on the same level. With 1 empty level passed over in each, and the same filled ones, the gaps would be 3.34, 4.56, 5.01 and 4.71 eV. Our DFT code is version 0.2.0, and VASP is version 6.6.1, in our patched build r10. PET-MAD gives forces in two ways, as the gradient of its energy and by a quicker direct prediction, which needn't agree with it. This cell was quenched with the gradient, and the glasses in the method's own check against measurements with the direct forces. The optical permittivity is from r²SCAN in VASP.", "check_against_measurements": {"summary": "Barriers for holes were compared with 18 photoemission values from three groups, mostly of simple oxides on GaN. A change of insulator within one group's values was 0.63 eV off, against 1.03 eV for predicting no change, but among the metal oxides alone it was hardly better than predicting no change. Barriers for electrons failed the same check (1.6 eV off, no better than no change), and oxynitrides, the interface's own dipole and the other properties are unchecked.", "properties": {"barrier for holes": {"bar": "missed, with an error in a change of 0.63 eV, where 0.5 was allowed and predicting no change gives 1.03", "least_change_taken_as_resolved": "0.65 eV"}}, "failed": {"barrier for electrons": "an error in a change of 1.63 eV, against a bar of 0.50 and 1.60 for predicting no change"}}, "known_limit": "Against 12 measured cases on GaN and SiC, ten of this method's conduction edges were within about 0.8 eV, as often high as low. MgO's was about 3 eV too low, and that of an oxide of Al and Ti 1.5 eV too high. So a change in the barrier for electrons between insulators was no better than predicting none.", "caveats": ["By our own rule, a cell is partly crystallised if its cations' strongest Bragg peak is over half a perfect crystal's. Glassy ones have 0.15 to 0.4 of it, and some lie between.", "The hybrid's gaps of these glasses can miss those of real films by about 2 eV either way. Silica's is 9.9 eV against a measured 8.9 (Afanas'ev and Stesmans, 2000), and MgO's barriers on GaN are 2.3 eV for holes and 0.1 for electrons, against a measured 1.2 and 2.8 (Supardan and colleagues, 2019)."], "quench_ps": 13.8, "partly_crystallised": false, "density_g_cm3": 3.82, "optical_permittivity_zz": 4.609, "gap_ev": {"r2scan": 3.47, "hse06": 4.682, "dielectric_dependent_pbe0": 5.127, "dielectric_dependent_pbe0_with_vibrations": 4.708}, "cations": {"Hf": {"anions_around": 6.333, "median_bond_angstrom": 2.105}, "Ti": {"anions_around": 5.258, "median_bond_angstrom": 1.921}}, "largest_force_left_ev_angstrom": 0.038, "structure_from_learned_potential": {"lattice_angstrom": [[11.049, 0.0, 0.0], [0.0, 11.049, 0.0], [0.0, 0.0, 11.049]], "sites_fractional": [["O", 0.3598, 0.1914, 0.7303], ["O", 0.8145, 0.2107, 0.3349], ["O", 0.1044, 0.4866, 0.763], ["O", 0.9259, 0.0098, 0.7232], ["Ti", 0.4986, 0.62, 0.8533], ["O", 0.9927, 0.0485, 0.3808], ["O", 0.1952, 0.3347, 0.2014], ["O", 0.7806, 0.0964, 0.0348], ["O", 0.9159, 0.2379, 0.5649], ["Ti", 0.3236, 0.7359, 0.6006], ["Hf", 0.1883, 0.3924, 0.3699], ["Ti", 0.2427, 0.1914, 0.5884], ["O", 0.9152, 0.202, 0.8441], ["O", 0.998, 0.3889, 0.3739], ["Ti", 0.6449, 0.9405, 0.5945], ["O", 0.994, 0.0122, 0.9787], ["O", 0.2195, 0.3694, 0.5671], ["Ti", 0.8441, 0.779, 0.7691], ["Ti", 0.2867, 0.863, 0.8259], ["O", 0.3907, 0.5576, 0.579], ["O", 0.3689, 0.4106, 0.3578], ["O", 0.498, 0.1251, 0.1473], ["O", 0.83, 0.4179, 0.9226], ["O", 0.6759, 0.288, 0.0448], ["Ti", 0.4844, 0.0771, 0.7625], ["O", 0.0001, 0.7667, 0.7258], ["Ti", 0.1611, 0.0303, 0.3563], ["Ti", 0.6504, 0.5315, 0.2963], ["O", 0.2513, 0.8657, 0.6635], ["O", 0.9386, 0.5573, 0.5512], ["O", 0.3956, 0.9643, 0.3187], ["O", 0.1215, 0.8659, 0.3594], ["O", 0.4078, 0.6229, 0.9889], ["O", 0.5105, 0.177, 0.9001], ["Ti", 0.4916, 0.8058, 0.3777], ["Ti", 0.0362, 0.0733, 0.8167], ["O", 0.9207, 0.7323, 0.3649], ["Hf", 0.8117, 0.1618, 0.6895], ["Ti", 0.2491, 0.4863, 0.6788], ["Ti", 0.6054, 0.1215, 0.0301], ["Ti", 0.502, 0.3321, 0.3902], ["O", 0.5903, 0.9468, 0.044], ["Ti", 0.9465, 0.5668, 0.3916], ["O", 0.1278, 0.1526, 0.6898], ["O", 0.3306, 0.7556, 0.4201], ["Ti", 0.9622, 0.2286, 0.4143], ["Ti", 0.3671, 0.2951, 0.8829], ["Ti", 0.849, 0.2695, 0.9878], ["Ti", 0.1355, 0.3549, 0.0568], ["O", 0.589, 0.6641, 0.3849], ["O", 0.512, 0.8022, 0.207], ["O", 0.4266, 0.3618, 0.0291], ["O", 0.572, 0.1622, 0.3675], ["O", 0.5812, 0.3852, 0.2415], ["O", 0.3786, 0.7074, 0.7647], ["O", 0.1769, 0.0446, 0.1961], ["O", 0.4828, 0.0126, 0.6005], ["O", 0.1668, 0.7654, 0.1534], ["O", 0.6097, 0.5723, 0.7008], ["O", 0.2183, 0.2651, 0.9401], ["O", 0.1833, 0.9889, 0.8709], ["O", 0.5958, 0.4509, 0.4625], ["Ti", 0.4499, 0.9608, 0.1514], ["Ti", 0.2545, 0.6448, 0.0554], ["O", 0.7929, 0.9642, 0.275], ["Ti", 0.2106, 0.7082, 0.3052], ["O", 0.333, 0.9301, 0.0524], ["O", 0.7307, 0.3265, 0.7198], ["O", 0.6195, 0.583, 0.1349], ["O", 0.2032, 0.7658, 0.9367], ["O", 0.8279, 0.8632, 0.9064], ["O", 0.5993, 0.4789, 0.9051], ["O", 0.1455, 0.2134, 0.4184], ["O", 0.6094, 0.7256, 0.9076], ["O", 0.1569, 0.5159, 0.0293], ["O", 0.2728, 0.0488, 0.4933], ["O", 0.1214, 0.5756, 0.359], ["O", 0.7375, 0.8202, 0.6477], ["O", 0.5958, 0.9352, 0.4245], ["O", 0.3601, 0.4379, 0.7976], ["Ti", 0.4454, 0.0689, 0.448], ["Ti", 0.7343, 0.4688, 0.7974], ["O", 0.9777, 0.887, 0.1534], ["O", 0.7658, 0.7899, 0.112], ["O", 0.4349, 0.9432, 0.8284], ["O", 0.8071, 0.5208, 0.3111], ["Ti", 0.545, 0.5948, 0.5536], ["O", 0.3106, 0.617, 0.2153], ["Ti", 0.724, 0.0823, 0.3668], ["Ti", 0.847, 0.9399, 0.0494], ["Ti", 0.5707, 0.4182, 0.066], ["Hf", 0.1443, 0.9274, 0.0561], ["O", 0.4085, 0.2273, 0.496], ["O", 0.8487, 0.6056, 0.7705], ["O", 0.7571, 0.0548, 0.5315], ["O", 0.9791, 0.2975, 0.0768], ["Ti", 0.9442, 0.8864, 0.314], ["O", 0.6571, 0.0554, 0.7344], ["O", 0.502, 0.7685, 0.5614], ["Ti", 0.621, 0.7546, 0.0745], ["Ti", 0.0158, 0.6046, 0.6896], ["O", 0.1808, 0.6341, 0.6139]]}, "structure_after_r2scan": {"lattice_angstrom": [[11.152, -0.08, -0.051], [-0.08, 10.707, -0.015], [-0.051, -0.015, 11.314]], "sites_fractional": [["O", 0.3594, 0.1938, 0.7329], ["O", 0.8132, 0.2053, 0.3444], ["O", 0.1117, 0.4865, 0.7632], ["O", 0.9194, 0.995, 0.7231], ["Ti", 0.4913, 0.6164, 0.8575], ["O", 0.9953, 0.0466, 0.3787], ["O", 0.1943, 0.3286, 0.2085], ["O", 0.7785, 0.0898, 0.02], ["O", 0.9147, 0.2307, 0.5696], ["Ti", 0.3267, 0.7367, 0.5995], ["Hf", 0.1918, 0.3899, 0.3734], ["Ti", 0.2452, 0.1896, 0.5911], ["O", 0.9174, 0.1995, 0.8373], ["O", 0.0003, 0.3827, 0.3716], ["Ti", 0.6317, 0.9282, 0.5979], ["O", 0.9969, 0.0102, 0.9689], ["O", 0.2222, 0.3692, 0.5706], ["Ti", 0.8613, 0.7931, 0.7505], ["Ti", 0.2815, 0.8604, 0.8236], ["O", 0.397, 0.5553, 0.5809], ["O", 0.3681, 0.4181, 0.3575], ["O", 0.5045, 0.1352, 0.1454], ["O", 0.8348, 0.4233, 0.9187], ["O", 0.6846, 0.2915, 0.0459], ["Ti", 0.483, 0.0766, 0.764], ["O", 0.0177, 0.7664, 0.7158], ["Ti", 0.1641, 0.0333, 0.3533], ["Ti", 0.6507, 0.5356, 0.2966], ["O", 0.2539, 0.8671, 0.6632], ["O", 0.9466, 0.5528, 0.5456], ["O", 0.388, 0.9726, 0.3154], ["O", 0.1247, 0.865, 0.3576], ["O", 0.4093, 0.6307, 0.9934], ["O", 0.5128, 0.1808, 0.8987], ["Ti", 0.4862, 0.8034, 0.3707], ["Ti", 0.037, 0.0692, 0.8091], ["O", 0.9277, 0.7257, 0.3562], ["Hf", 0.8068, 0.157, 0.6905], ["Ti", 0.2541, 0.4888, 0.6827], ["Ti", 0.606, 0.1234, 0.0268], ["Ti", 0.4993, 0.3351, 0.3894], ["O", 0.5753, 0.9485, 0.0391], ["Ti", 0.9493, 0.5585, 0.3897], ["O", 0.1268, 0.1466, 0.6869], ["O", 0.3317, 0.7555, 0.4231], ["Ti", 0.96, 0.2222, 0.4214], ["Ti", 0.3706, 0.2977, 0.8877], ["Ti", 0.8533, 0.2709, 0.9795], ["Ti", 0.1422, 0.346, 0.0631], ["O", 0.5863, 0.6671, 0.3874], ["O", 0.5122, 0.8102, 0.2079], ["O", 0.4319, 0.366, 0.0298], ["O", 0.5654, 0.1642, 0.3688], ["O", 0.5777, 0.3882, 0.242], ["O", 0.3708, 0.7, 0.7651], ["O", 0.1702, 0.0493, 0.1962], ["O", 0.4781, 0.0176, 0.6047], ["O", 0.1549, 0.7629, 0.1522], ["O", 0.6104, 0.5713, 0.7041], ["O", 0.2249, 0.2603, 0.9456], ["O", 0.1815, 0.9891, 0.8678], ["O", 0.5972, 0.4508, 0.4628], ["Ti", 0.4455, 0.9707, 0.1545], ["Ti", 0.256, 0.6482, 0.0605], ["O", 0.787, 0.949, 0.3046], ["Ti", 0.2077, 0.7137, 0.3041], ["O", 0.3265, 0.9403, 0.0596], ["O", 0.7292, 0.325, 0.7248], ["O", 0.6234, 0.5882, 0.1365], ["O", 0.2036, 0.7664, 0.9417], ["O", 0.8353, 0.8435, 0.8966], ["O", 0.6043, 0.4814, 0.9083], ["O", 0.1458, 0.2104, 0.4253], ["O", 0.6015, 0.7304, 0.9081], ["O", 0.1636, 0.511, 0.0351], ["O", 0.2729, 0.045, 0.4941], ["O", 0.126, 0.5735, 0.3562], ["O", 0.7409, 0.8154, 0.6388], ["O", 0.582, 0.9368, 0.4286], ["O", 0.3669, 0.4452, 0.8047], ["Ti", 0.4406, 0.0686, 0.4514], ["Ti", 0.7348, 0.4747, 0.7972], ["O", 0.9701, 0.8983, 0.1512], ["O", 0.7573, 0.806, 0.1043], ["O", 0.4282, 0.9412, 0.8322], ["O", 0.8041, 0.5145, 0.3169], ["Ti", 0.5492, 0.595, 0.5588], ["O", 0.3181, 0.6347, 0.2149], ["Ti", 0.7147, 0.0788, 0.3774], ["Ti", 0.8528, 0.9352, 0.0309], ["Ti", 0.5775, 0.4221, 0.0681], ["Hf", 0.142, 0.9285, 0.0565], ["O", 0.4066, 0.2316, 0.498], ["O", 0.8553, 0.6089, 0.7569], ["O", 0.7413, 0.0558, 0.5383], ["O", 0.9834, 0.293, 0.0686], ["Ti", 0.9405, 0.8866, 0.3096], ["O", 0.6531, 0.0449, 0.7385], ["O", 0.5055, 0.7728, 0.5694], ["Ti", 0.6121, 0.7628, 0.0685], ["Ti", 0.0179, 0.5994, 0.6857], ["O", 0.1865, 0.6299, 0.6079]]}, "run_times": ["r²SCAN and HSE06 on the channel's crystal in our DFT code (4 atoms): 11 s on 16 vCPUs (Intel Xeon).", "melt and quench of the insulator on the channel with PET-MAD, 10 runs (288 atoms): 670 to 1,831 s each on 16 vCPUs (AMD EPYC, Intel Xeon).", "r²SCAN relaxation of the stack in our DFT code, 10 runs (378 atoms): 423 to 1,673 s each on 16 vCPUs (Intel Xeon).", "melt, quench and vibrations of the glass with PET-MAD, on its energy's gradient, 6 runs (102 atoms): 3,449 to 3,551 s each on 4 vCPUs (AMD EPYC).", "r²SCAN relaxation of the glass in our DFT code, 6 runs (102 atoms): 128 to 396 s each on 16 vCPUs (AMD EPYC, Intel Xeon).", "levels of the glass in our DFT code, once with HSE06 and twice with dielectric-dependent PBE0, 6 runs (102 atoms): 291 to 776 s each on 16 vCPUs (AMD EPYC, Intel Xeon)."]}